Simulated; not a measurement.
{"material": "Hf0.5Zr0.5O2 with Al on 6.25% of the cation sites and compensating vacancies on 1.56% of the O sites, as a (111) film at +3% biaxial strain", "series": ["Hf0.5Zr0.5O2 with 2 Al on cation sites and 1 anion vacancy, in a cell of 32 formula units, as a (111) film: the strain changes", "Fluorite oxides with 2 Al on cation sites and 1 anion vacancy, in a cell of 32 formula units, as a (111) film at +3% strain: the host changes", "Hf0.5Zr0.5O2 with 2 X on cation sites and 1 anion vacancy, in a cell of 32 formula units, as a (111) film at +3% strain: the element X changes"], "method": "Plane-wave PAW DFT in our DFT code, with static nuclei, in a neutral periodic cell of 32 formula units, Hf15Zr15Al2O63. Structures were searched with the learned potential PET-MAD, which also proposed the steps, and relaxed on r²SCAN+rVV10's forces at the k-point (¼, ¼, ¼). Values in r²SCAN, PBEsol and LDA are each relaxed again in that functional, on its own lattice, and HSE06's are single points on the r²SCAN+rVV10 structures. Energies, gaps and charges are taken on four k-points that include Γ, after a search for lower electronic states, which also tries spin in the main method, and in the others if the gap is narrow. A gap is between the last filled and the first empty level there, a defect's included. The smooth cutoff is centred at 570 eV, or 510 eV in HSE06. The film is a bulk cell with no surfaces, whose plane is held at this strain from the same composition's stress-free polar phase (positive is tensile). It can stretch and shear out of that plane. The polar phase's long axis is a, its polar and spacer layers alternate along b, and its polar axis is c. Space groups are those of the pure oxides. Each phase was tested for a plateau by relaxing its atoms further, towards 0.001 eV/Å, and then its cell if they moved, and any fall of over 0.5 meV per formula unit was kept. The cations are in one fixed quasi-random arrangement. Coordinations are Hoppe's effective ones, with their weighted bond lengths. PET-MAD tried each compensating vacancy or guest anion on each site in turn, separately in each stress-free phase. The search for the tetragonal phase leans against forms in which Hf and Zr lose their eighth bond, and of two searches for a sevenfold phase, one that keeps it whole is preferred to one that half collapses. Each rival phase is clamped to the same plane, in the lowest of the orientations that fit it best. The polar phase has the film's named orientation, and is listed again in its own lowest one, which is the fair match for its rivals. Lattices are in the first one's axes. The orientations that are tried follow the pure phase's shape and symmetry, so with dopants or vacancies an untried one can lie lower. The other methods keep the main one's orientations, which needn't be their lowest, as the functionals differ in how far they favour a denser one. A phase that wasn't found may last in an orientation that fits less well. Two cells' levels are lined up by the mean electrostatic potential at their O atoms. There is no vibrational, surface or interface energy.", "known_errors": ["The checks against measurements give mean differences, for r²SCAN+rVV10 unless another method is named. Our marks were set beforehand. A value's is in brackets, and changes between compositions or stresses have to be within 50% of their size, with 80% going the right way.", "The polar phase's lattice constants, against measured ones of HfO2 with Ce, Y or Zr and of ZrO2: 0.6% off on 16 values (mark 1%). This met our marks.", "The HSE06 gap, against a film of Hf0.5Zr0.5O2: 6% too high on 1 value (mark 10%). This met our marks.", "The tetragonal phase's energy over the monoclinic's at 0 K, against the heats of that change in hot HfO2 and ZrO2: 28% too high on 2 values (mark 30%); the change is 98% off. This missed our marks.", "Whether the dopants with which one lab found a high remanent polarisation (Y, La, Sr, Ba, Nd, Sm and Er) favour polar over monoclinic HfO2, at 6.25%, more than those with a low one (Al, Ga, In, Mg, Co and Ni): 42 of 42 pairs go the right way. This met our marks. The order within either group wasn't tested.", "Which way HfO2's phases move with more Y, Sr, Ba, Mg or Ce, against experiment: 5 of 6 go the right way. This met our marks. The wrong one is Mg's.", "Other dopants weren't checked, nor the effects of vacancies or strain.", "VASP's r²SCAN+rVV10 differs by 6% on 23 energies (of 36 meV per formula unit on average).", "In undoped crystals, on 33 energies (of 47 meV per formula unit on average), the differences from the RPA are 6% for r²SCAN+rVV10, 33% for r²SCAN, 13% for PBEsol, 35% for LDA and 50% for HSE06.", "A doped cell's stress-free phases are searched twice, the second time harder. So a lower form may remain.", "Another quasi-random arrangement of the dopants changed 84 energies between phases by 24% on average, and 28 meV per formula unit at most."], "doubts": ["Some of these results are doubtful; see the notes after them."], "energy_over_the_monoclinic_phase_meV_per_formula_unit": {"antipolar orthorhombic (Pbca)": {"r²SCAN+rVV10": 38.7, "r²SCAN": 51.7, "PBEsol": 47.5, "LDA": 37.3, "HSE06": 50.7, "methods_agree_on_the_sign": "yes"}, "tetragonal (P4₂/nmc)": {"r²SCAN+rVV10": 12.6, "r²SCAN": 16.6, "PBEsol": 22.1, "LDA": 13.8, "HSE06": 17.2, "methods_agree_on_the_sign": "yes"}, "best-oriented polar": {"r²SCAN+rVV10": 33.0, "r²SCAN": 40.7, "PBEsol": 39.0, "HSE06": 38.1, "methods_agree_on_the_sign": "yes among these, but there is no value in LDA"}}, "lowest_of_these": {"r²SCAN+rVV10": "monoclinic", "r²SCAN": "monoclinic", "PBEsol": "monoclinic", "LDA": "monoclinic", "HSE06": "monoclinic"}, "phases": {"polar orthorhombic (Pca2₁)": {"search": "PET-MAD relaxed 1 start, of which 0 kept this phase, and r²SCAN+rVV10 refined 1.", "not_found": "In r²SCAN+rVV10 it distorted past our own limits for counting it as that phase, or changed its variant. It ended 0.28 Å rms from the pure polar phase, with 4 atoms over 0.7 Å from its sites, and 32% of the way to the monoclinic phase. That end lies at +14.9 meV per formula unit from the monoclinic phase."}, "monoclinic (P2₁/c)": {"search": "PET-MAD relaxed 19 starts, of which 19 kept this phase, and r²SCAN+rVV10 refined 3.", "r²SCAN+rVV10": {"a_b_c_A": [5.136, 5.296, 4.981], "angles_deg": [91.0, 95.6, 91.5], "volume_per_cation_site_A3": 33.69, "by_element": {"Al": {"coordination": 4.8, "bond_A": 1.905, "bader_charge_e": 2.59}, "Hf": {"coordination": 6.6, "bond_A": 2.123, "bader_charge_e": 2.72}, "Zr": {"coordination": 6.6, "bond_A": 2.134, "bader_charge_e": 2.68}, "O": {"coordination": 3.3, "bond_A": 2.112, "bader_charge_e": -1.37}}, "mean_stress_in_the_plane_GPa": -0.3}, "r²SCAN": {"a_b_c_A": [5.161, 5.301, 4.997], "angles_deg": [91.1, 95.5, 91.5]}, "PBEsol": {"a_b_c_A": [5.129, 5.297, 4.966], "angles_deg": [91.0, 95.7, 91.4]}, "LDA": {"a_b_c_A": [5.077, 5.262, 4.924], "angles_deg": [91.0, 95.7, 91.4]}, "gap_eV": {"r²SCAN+rVV10": 4.37, "r²SCAN": 4.4, "PBEsol": 3.86, "LDA": 3.84, "HSE06": 5.5}, "lowest_sites_found": [{"what": "anion vacancy", "bonded_sites": ["Al", "Hf", "Zr"], "nearest_dopant_A": 2.1}]}, "antipolar orthorhombic (Pbca)": {"search": "PET-MAD relaxed 22 starts, of which 22 kept this phase, and r²SCAN+rVV10 refined 4.", "r²SCAN+rVV10": {"a_b_c_A": [5.272, 5.068, 5.113], "angles_deg": [92.2, 92.4, 92.5], "volume_per_cation_site_A3": 34.06, "by_element": {"Al": {"coordination": 4.7, "bond_A": 1.902, "bader_charge_e": 2.59}, "Hf": {"coordination": 6.7, "bond_A": 2.147, "bader_charge_e": 2.73}, "Zr": {"coordination": 6.5, "bond_A": 2.156, "bader_charge_e": 2.68}, "O": {"coordination": 3.3, "bond_A": 2.131, "bader_charge_e": -1.37}}, "mean_stress_in_the_plane_GPa": 9.7}, "r²SCAN": {"a_b_c_A": [5.284, 5.083, 5.126], "angles_deg": [92.1, 92.5, 92.6]}, "PBEsol": {"a_b_c_A": [5.265, 5.063, 5.105], "angles_deg": [92.2, 92.4, 92.5]}, "LDA": {"a_b_c_A": [5.222, 5.022, 5.062], "angles_deg": [92.3, 92.3, 92.5]}, "gap_eV": {"r²SCAN+rVV10": 4.27, "r²SCAN": 4.27, "PBEsol": 3.76, "LDA": 3.78, "HSE06": 5.41}, "lowest_sites_found": [{"what": "anion vacancy", "bonded_sites": ["Al", "Zr", "Zr"], "nearest_dopant_A": 2.2}]}, "tetragonal (P4₂/nmc)": {"search": "PET-MAD relaxed 19 starts, of which 19 kept this phase, and r²SCAN+rVV10 refined 1.", "r²SCAN+rVV10": {"a_b_c_A": [5.235, 5.089, 5.1], "angles_deg": [92.1, 93.0, 92.7], "volume_per_cation_site_A3": 33.86, "by_element": {"Al": {"coordination": 4.5, "bond_A": 1.862, "bader_charge_e": 2.59}, "Hf": {"coordination": 5.9, "bond_A": 2.098, "bader_charge_e": 2.72}, "Zr": {"coordination": 6.7, "bond_A": 2.159, "bader_charge_e": 2.7}, "O": {"coordination": 3.1, "bond_A": 2.106, "bader_charge_e": -1.37}}, "mean_stress_in_the_plane_GPa": 3.3, "rms_shift_from_the_pure_phase_A": 0.3, "share_of_Hf_and_Zr_with_eight_bonds_of_those_that_vacancies_allow": 0.5}, "r²SCAN": {"a_b_c_A": [5.252, 5.1, 5.115], "angles_deg": [92.1, 93.0, 92.8]}, "PBEsol": {"a_b_c_A": [5.219, 5.085, 5.096], "angles_deg": [92.1, 93.0, 92.8]}, "LDA": {"a_b_c_A": [5.167, 5.047, 5.054], "angles_deg": [92.1, 93.0, 92.8]}, "gap_eV": {"r²SCAN+rVV10": 4.56, "r²SCAN": 4.6, "PBEsol": 4.06, "LDA": 4.02, "HSE06": 5.72}, "lowest_sites_found": [{"what": "anion vacancy", "bonded_sites": ["Al", "Hf", "Hf", "Hf"], "nearest_dopant_A": 2.5}]}, "best-oriented polar": {"search": "PET-MAD relaxed 20 starts, of which 18 kept this phase, and r²SCAN+rVV10 refined 2.", "r²SCAN+rVV10": {"a_b_c_A": [5.124, 5.08, 5.245], "angles_deg": [90.5, 92.6, 94.2], "volume_per_cation_site_A3": 34.01, "by_element": {"Al": {"coordination": 5.3, "bond_A": 1.921, "bader_charge_e": 2.59}, "Hf": {"coordination": 6.4, "bond_A": 2.131, "bader_charge_e": 2.73}, "Zr": {"coordination": 6.3, "bond_A": 2.139, "bader_charge_e": 2.68}, "O": {"coordination": 3.2, "bond_A": 2.118, "bader_charge_e": -1.37}}, "mean_stress_in_the_plane_GPa": 6.3}, "r²SCAN": {"a_b_c_A": [5.137, 5.093, 5.263], "angles_deg": [90.5, 92.6, 94.2]}, "PBEsol": {"a_b_c_A": [5.116, 5.075, 5.234], "angles_deg": [90.6, 92.6, 94.2]}, "gap_eV": {"r²SCAN+rVV10": 4.04, "r²SCAN": 4.07, "PBEsol": 3.61, "HSE06": 5.18}}, "non-polar orthorhombic (Pbcn)": {"not_found": "It wasn't found without stress, so it wasn't tried as a film."}}, "r²SCAN+rVV10_structure_of_the_polar_start's_end": {"cell_A": [[10.558, -0.138, -0.263], [-0.236, 10.201, -0.263], [-0.236, -0.138, 10.143]], "fractional_positions": {"Al": "0.0055 0.0140 0.0139; 0.2218 0.4838 0.2679", "Hf": "0.0159 0.0198 0.5078; 0.9922 0.2534 0.7735; 0.0115 0.5127 0.4920; 0.9935 0.7734 0.2712; 0.2660 0.2479 0.5007; 0.2582 0.7321 0.4857; 0.4777 0.2464 0.2542; 0.4842 0.2664 0.7731; 0.5359 0.5131 0.0042; 0.5083 0.5121 0.4921; 0.4928 0.7666 0.2759; 0.7296 0.9944 0.7619; 0.7592 0.2406 0.9900; 0.7698 0.2399 0.5065; 0.7835 0.7437 0.0029", "Zr": "0.9825 0.2387 0.2455; 0.0308 0.5137 0.0110; 0.9837 0.7497 0.7518; 0.2282 0.0080 0.2458; 0.2464 0.0108 0.7409; 0.2547 0.2446 0.0097; 0.2279 0.5083 0.7416; 0.2896 0.7161 0.0184; 0.5065 0.0118 0.9964; 0.5143 0.0188 0.5062; 0.4803 0.7407 0.7490; 0.7282 0.0111 0.2410; 0.7400 0.4835 0.2673; 0.7333 0.5111 0.7407; 0.7593 0.7426 0.4927", "O": "0.1269 0.1423 0.1290; 0.1112 0.1411 0.3792; 0.1555 0.1397 0.6276; 0.1026 0.1023 0.8862; 0.0660 0.4033 0.1818; 0.1789 0.4075 0.4279; 0.0622 0.4056 0.6616; 0.1613 0.3797 0.8971; 0.2022 0.5808 0.1188; 0.1102 0.6327 0.3606; 0.1323 0.6446 0.6197; 0.1267 0.6540 0.8816; 0.0726 0.9041 0.1427; 0.1541 0.8871 0.3978; 0.0721 0.9081 0.6741; 0.3791 0.1067 0.1290; 0.3586 0.1042 0.3836; 0.4004 0.1188 0.6368; 0.3541 0.1182 0.8829; 0.3102 0.3439 0.1909; 0.4285 0.3386 0.4298; 0.3187 0.3488 0.6795; 0.4226 0.3493 0.9429; 0.4495 0.6495 0.1126; 0.3562 0.5993 0.3601; 0.3790 0.6092 0.6155; 0.3739 0.5953 0.8731; 0.3180 0.8436 0.1820; 0.4131 0.8475 0.4347; 0.3120 0.8442 0.6628; 0.3963 0.8575 0.9079; 0.6321 0.1455 0.1204; 0.6110 0.1436 0.3742; 0.6598 0.1229 0.6210; 0.6020 0.1336 0.8691; 0.5652 0.4036 0.1798; 0.6750 0.4060 0.4396; 0.5605 0.4112 0.6690; 0.6650 0.3902 0.9025; 0.6986 0.6005 0.1097; 0.6109 0.6338 0.3655; 0.6305 0.6449 0.6193; 0.6199 0.6475 0.8744; 0.5629 0.9071 0.1623; 0.6540 0.8908 0.4031; 0.5623 0.9016 0.6738; 0.6744 0.9034 0.9304; 0.8840 0.1001 0.1089; 0.8609 0.1080 0.3724; 0.9106 0.1326 0.6187; 0.8503 0.1275 0.8583; 0.8171 0.3353 0.1678; 0.9139 0.3546 0.4101; 0.8200 0.3483 0.6802; 0.9236 0.3520 0.9354; 0.9453 0.6518 0.1131; 0.8656 0.6196 0.3666; 0.8821 0.6107 0.6169; 0.8695 0.6139 0.8712; 0.8192 0.8476 0.1831; 0.9146 0.8579 0.4349; 0.8166 0.8455 0.6725; 0.9347 0.8688 0.9182"}}, "notes_on_the_results": {"doubts": ["The cell that is listed as tetragonal is so only on average. It has distorted with the cell's own period, and only 50% of the Hf and Zr that could have eight bonds keep them. An undistorted tetragonal phase would lie higher.", "The cell that is listed as the best-oriented polar phase is strongly distorted, and lies 39% of the way to the tetragonal phase.", "In LDA, the best-oriented polar phase distorted past our own limits for counting it as that phase. It ended 0.30 Å rms from the pure polar phase, with 2 atoms over 0.7 Å from its sites, and 45% of the way to the tetragonal phase."]}, "run_times": ["one phase's search with PET-MAD, and its r²SCAN+rVV10 relaxations in our DFT code, 5 runs (95 atoms): 831 to 2,025 s each on 4 vCPUs (AMD EPYC).", "one phase's search with PET-MAD, and its r²SCAN+rVV10 relaxations in our DFT code, 5 runs (95 atoms): 923 to 1,705 s each on 8 vCPUs (AMD EPYC).", "tighter r²SCAN+rVV10 relaxations of the phases in our DFT code, 5 runs (95 atoms): 80 to 242 s each on 8 vCPUs (Intel Xeon).", "one phase's r²SCAN+rVV10 relaxations in our DFT code as a clamped film, with starts and steps from PET-MAD, 5 runs (95 atoms): 194 to 673 s each on 8 vCPUs (AMD EPYC).", "r²SCAN+rVV10 single points in our DFT code, with a search for lower electronic states and Bader charges (95 atoms): 661 s on 8 vCPUs (AMD EPYC).", "the phases, bands and saddle relaxed again in r²SCAN, in our DFT code, with steps from PET-MAD (95 atoms): 359 s on 8 vCPUs (AMD EPYC).", "tighter r²SCAN relaxations of the phases in our DFT code (95 atoms): 279 s on 8 vCPUs (AMD EPYC).", "r²SCAN single points in our DFT code, with a search for lower electronic states (95 atoms): 651 s on 8 vCPUs (AMD EPYC).", "the phases, bands and saddle relaxed again in PBEsol, in our DFT code, with steps from PET-MAD (95 atoms): 160 s on 8 vCPUs (AMD EPYC).", "tighter PBEsol relaxations of the phases in our DFT code (95 atoms): 168 s on 8 vCPUs (AMD EPYC).", "PBEsol single points in our DFT code, with a search for lower electronic states (95 atoms): 63 s on 8 vCPUs (AMD EPYC).", "the phases, bands and saddle relaxed again in LDA, in our DFT code, with steps from PET-MAD (95 atoms): 244 s on 8 vCPUs (Intel Xeon).", "tighter LDA relaxations of the phases in our DFT code (95 atoms): 434 s on 8 vCPUs (Intel Xeon).", "LDA single points in our DFT code, with a search for lower electronic states (95 atoms): 156 s on 8 vCPUs (Intel Xeon).", "HSE06 single points in our DFT code, with a search for lower electronic states (95 atoms): 1,863 s on 16 vCPUs (AMD EPYC)."]}